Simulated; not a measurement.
{"formula": "Ca2Ni3PtSb4", "space_group": "P-4m2", "property": "orbital make-up of the electronic states", "method": {"name": "r²SCAN, with Löwdin's projections of the states", "program": "our DFT code", "known_error": "In our tests on 61 crystals, our DFT code and VASP agreed within 0.05 eV on a centre and 1 point on a share nine times in ten, but another choice of orbitals often changes a share by 10 to 60% of itself, and typically moves a centre by 0.1 eV, or by 0.3 for an early metal's d and 0.7 for a metal's p."}, "notes": ["Our DFT code projects the states on free atoms' orbitals, made orthogonal by Löwdin's method, and our own script averages over energy, so counts and shares are approximate.", "A shell's centre is the mean energy of the middle 80% of its filled states, over all its element's atoms, and its marks are the means around their 10% and 90% points. Its count includes its share of the bonds, so a formally empty shell has one too.", "Energies are from the Fermi level, and states are counted down to −12 eV, or −17 for Sb 5s and Sb 5p. A shell may have gaps between its marks, so its centre is a mean and needn't be a level. Weight in a distant band can pull a mark far out, and the centre too.", "Densities of states are of both spins, and are converged to about 5%, except beside narrow peaks and in dips. Those at the Fermi level are averaged over about 0.1 eV, so beside a steep edge they take in its tail.", "The rest of the states lies in shells that aren't named, such as most elements' outer s, or in no orbital, as between the atoms. Most metals' empty p shells aren't projected on, so their neighbours' counts and shares take in part of that weight.", "The empty d shell of Ca is projected on for the shares, and not for the counts.", "The d shell of Ca is wide enough to take in part of the neighbours' states, so its weight at the Fermi level can be too high.", "These states are calculated without spin–orbit coupling, which would split Pt 5d and Sb 5p."], "values": {"filled_shells": {"Ni 3d": {"electrons_per_atom": 9.0, "centre_eV": -1.89, "lower_mark_eV": -3.4, "upper_mark_eV": -0.8}, "Pt 5d": {"electrons_per_atom": 9.2, "centre_eV": -3.63, "lower_mark_eV": -5.2, "upper_mark_eV": -1.6}, "Sb 5s": {"electrons_per_atom": 1.7, "centre_eV": -10.01, "lower_mark_eV": -11.8, "upper_mark_eV": -4.4}, "Sb 5p": {"electrons_per_atom": 3.8, "centre_eV": -3.79, "lower_mark_eV": -6.3, "upper_mark_eV": -0.9}}, "states_at_the_fermi_level_per_eV_per_atom": 0.5, "mean_states_per_eV_per_atom_in_ranges_from_the_fermi_level": {"−1.5 to 0 eV": 0.85, "−0.3 to 0 eV": 0.6, "0 to 0.3 eV": 0.4, "0 to 1.5 eV": 0.35}, "shares_at_the_fermi_level_percent": {"Ni 3d": 36, "Sb 5p": 31, "Ca 3d": 11, "Pt 5d": 8, "Sb 5s": 5, "the rest": 9}, "states_at_the_fermi_level_per_eV_per_atom_of_its_element": {"Ca 3d": 0.28, "Ni 3d": 0.61, "Pt 5d": 0.39, "Sb 5s": 0.066, "Sb 5p": 0.39}}, "structure": {"cell": {"a": 4.465, "c": 10.216}, "sites": [["Ca", "2g", 0, 0.5, 0.241], ["Ni", "1a", 0, 0, 0], ["Ni", "2g", 0, 0.5, 0.6209], ["Pt", "1b", 0.5, 0.5, 0], ["Sb", "1c", 0.5, 0.5, 0.5], ["Sb", "1d", 0, 0, 0.5], ["Sb", "2g", 0, 0.5, 0.8629]], "relaxed_in": "r²SCAN", "starting_structure": "a calculated one from the Alexandria database"}, "ground_state": {"method": "r²SCAN", "program": "our DFT code", "energy_above_hull_meV_per_atom": 58, "magnetic_order": "none"}, "notes_on_the_results": {"notes": ["Within 1.5 eV of the Fermi level the density of states, per eV and atom and averaged over about 0.1 eV, is highest (1.79) at −1.45 eV. It stays above half of that from −2.48 to −1.18 eV, which reaches beyond those 1.5 eV. Within 1.5 eV of the Fermi level it is lowest (0.22) at the upper end of that range."]}, "run_times": {"this_property": ["Our DFT code, r²SCAN single point with density of states, 2 runs (10 atoms, 256 k-points, 1,575-point k-mesh for the density of states): 39 to 41 s each on 16 vCPUs (AMD EPYC).", "Of these, the runs added for the analysis of the shells (methods run: r²SCAN) used 10 vCPU-minutes.", "Of these, the runs added for the analysis of the Fermi level (methods run: r²SCAN) used 11 vCPU-minutes.", "A calculation may also rest on runs that weren't added for it."]}}